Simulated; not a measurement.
{"formula": "PtRhF6", "space_group": "C2", "property": "altermagnetism and spin splitting", "method": {"name": "r²SCAN", "program": "dft", "known_error": "Its classing of a given order agreed with a second analysis for all 137 antiferromagnets in our tests, so it is as sure as the calculated order and structure."}, "notes": ["These values belong to the calculated collinear order, which may well not be the real one, and another order would have others.", "The values leave out spin–orbit coupling.", "The remaining notes are on the crystal's structure and ground state.", "The magnetic orders were compared without spin–orbit coupling, which is strong on Pt, and can change which is lowest.", "r²SCAN can choose the wrong magnetic order, or give one to a crystal that really has none."], "caution": "The crystal's structure or ground state is in some doubt; see the notes after the results.", "values": {"is_altermagnet": false, "largest_spin_moment_within_a_sphere_μB": 0.51}, "structure": {"cell": {"a": 4.965, "b": 8.363, "c": 4.716, "beta": 94.36}, "sites": [["Pt", "2a", 0, 0, 0], ["Rh", "2b", 0, 0.6687, 0.5], ["F", "4c", 0.1463, 0.5045, 0.2641], ["F", "4c", 0.1578, 0.1741, 0.2512], ["F", "4c", 0.1701, 0.8318, 0.2514]], "relaxed_in": "r²SCAN", "starting_structure": "a calculated one from the Alexandria database"}, "ground_state": {"method": "r²SCAN", "program": "dft", "energy_above_hull_meV_per_atom": 37, "magnetic_order": "antiferromagnetic", "kind_of_order_is_decided_in_this_method": false}, "notes_on_the_results": {"notes": ["In the calculated order, spins are opposed in all of the Pt–Pt pairs at 4.72 Å and in all at 4.86 Å. The real crystal's pattern can be another.", "It isn't an altermagnet, since a translation takes one spin's atoms to the other's, which makes the two spins' bands the same at every k-point. None of the orders that were searched is one.", "The remaining notes are on the crystal's structure and ground state.", "The crystal's relaxation began in space group P312 with 8 atoms in the primitive cell, and didn't keep that symmetry.", "The magnetic order is undecided, since the states that were compared may fill their orbitals differently.", "Against the structure on which the magnetic orders were first compared, the lowest one's relaxation strains the crystal by up to 4.7% and shifts atoms by up to 0.09 Å.", "Without a U, the gap in r²SCAN of a compound with moments on an open d shell can be several times too narrow."]}}